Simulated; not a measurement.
{"formula": "SrSn3", "space_group": "R-3m", "property": "plasma frequency and Fermi velocity", "method": {"name": "r²SCAN", "program": "The DFT code and BoltzTraP2 26.3.1", "known_error": "In our tests on 28 metals, its plasma frequencies missed the measured ones by 13% in the median and were mostly too high, most of all in the magnets Fe and FeSn, at 1.7 and 2.6 times the measured."}, "notes": ["BoltzTraP2 interpolated the bands from 968 irreducible k-points. The sums over the Fermi surface are at 300 K, without spin–orbit coupling. The plasma frequency is Drude's, unscreened. All electrons are taken to have one mean free path λ, which isn't calculated. Correlations that make electrons heavier are left out.", "The remaining notes are on the crystal's structure and ground state.", "r²SCAN puts grey tin, the reference for Sn, about 0.1 eV per atom too far below white tin, the metal (against the real difference in Mehl et al., arXiv:2010.07168). So a metal's formation energy can be about 0.1 eV too high for each Sn atom, as our fit to measured intermetallics also finds, with a wide scatter. That changes its energy above the hull only where elemental Sn is a competing phase."], "structure": {"cell": {"a": 6.918, "c": 34.377}, "sites": [["Sr", "6c", 0, 0, 0.138], ["Sr", "6c", 0, 0, 0.2969], ["Sn", "18h", 0.1451, 0.8549, 0.4519], ["Sn", "18h", 0.1556, 0.8444, 0.0464]], "relaxed_in": "r²SCAN", "starting_structure": "a calculated one from the Materials Project"}, "values": {"plasma_frequency_eV": 3.35, "rms_fermi_velocity_1e5_m_per_s": 5.69, "resistivity_times_mean_free_path_1e-16_ohm_m2": 27.7, "lowest_plasma_frequency_eV": 3.26, "highest_plasma_frequency_eV": 3.51, "resistivity_times_mean_free_path_along_best_axis_1e-16_ohm_m2": 25.7, "resistivity_times_mean_free_path_along_worst_axis_1e-16_ohm_m2": 28.8}, "ground_state": {"method": "r²SCAN", "program": "dft", "energy_above_hull_meV_per_atom": 63, "magnetic_order": "none"}, "notes_on_the_results": {"notes": ["The plasma frequency is 3.26 eV in the ab plane and 3.51 along c, with a root mean square of 3.35.", "The resistivity times λ is 28.8 × 10⁻¹⁶ Ω m² in the ab plane and 25.7 along c, with a harmonic mean of 27.7."]}, "run_times": {"this_property": ["r²SCAN single point with band energies, 9 runs (16 atoms, 108 k-points): from 6 s (bands at 28 k-points) to 56 s (bands at 968 k-points) on 16 vCPUs (AMD EPYC), summing to 5.1 min.", "BoltzTraP2, band interpolation and Boltzmann transport, 5 runs (16 atoms, 6 bands): from 3 s (28 irreducible k-points) to 9 s (968 irreducible k-points) on 4 vCPUs (Intel Xeon), summing to 26 s.", "Together these used 83 vCPU-minutes."]}}